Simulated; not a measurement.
{"formula": "CsEuCl3", "space_group": "Pm-3m", "property": "magnetic ground state among collinear orders", "method": {"name": "r²SCAN+rVV10", "program": "dft", "known_error": "On compounds whose moments are Eu's in our tests, it told rightly whether a magnet has a net moment or is an antiferromagnet in 40 of 65, gave a net moment to 25 of the 51 antiferromagnets, and gave moments to all 6 that have no magnetic order. Its competing phases and elements may have used one too. Put on one zero, their energies agreed within 0.13 meV per atom in nine of ten, but about one magnetic run in fifty ended in another state."}, "notes": ["The moments are spins alone, and a site's is that within a sphere whose radius is about 0.4 of its atom's shortest bond.", "A real form can lie above another if it is made at high pressure or temperature. DFT can also misrank two forms, as r²SCAN puts rutile above anatase, and hcp Co above bcc.", "r²SCAN can make the volume of a compound of divalent Eu 5% too small.", "r²SCAN puts europium's filled 4f states too high, so the real gap may be much wider than r²SCAN's."], "caution": "Some of these results are doubtful; see the notes after them.", "structure": {"cell": {"a": 5.58}, "sites": [["Cs", "1a", 0, 0, 0], ["Eu", "1b", 0.5, 0.5, 0.5], ["Cl", "3c", 0, 0.5, 0.5]], "relaxed_in": "r²SCAN+rVV10", "starting_structure": "a calculated one from the Materials Project"}, "values": {"magnetic_order": "ferromagnetic", "kind_of_order_is_decided_in_this_method": true, "net_moment_μB_per_formula_unit": 7.0, "magnetisation_T": 0.47, "site_moments_μB": {"Eu": 6.84}, "list_of_orders": [{"order": "parallel spins", "energy_meV_per_magnetic_atom": 0}, {"order": "spins opposed in 1/3 of the Eu–Eu pairs at 5.58 Å", "energy_meV_per_magnetic_atom": 1.3}, {"order": "spins opposed in half of the Eu–Eu pairs at 5.58 Å", "energy_meV_per_magnetic_atom": 1.8}, {"order": "spins opposed in 2/3 of the Eu–Eu pairs at 5.58 Å", "energy_meV_per_magnetic_atom": 2.4}, {"order": "spins opposed in all of the Eu–Eu pairs at 5.58 Å", "energy_meV_per_magnetic_atom": 3.7}]}, "ground_state": {"method": "r²SCAN+rVV10", "program": "dft", "energy_above_hull_meV_per_atom": 17}, "notes_on_the_results": {"notes": ["By their coarse meshes of k-points, the list's energies can be several meV off.", "Another structure of this formula, one from the Materials Project in space group Pnma, lies 13 meV per atom below the crystal.", "The pairs that Cl bridges at over 140° are Eu–Cl–Eu at 5.58 Å (180°).", "This is the lowest state found from five collinear starts. The list's distances and energies, per Eu, are from rougher runs with fewer k-points, on the structure relaxed from parallel spins. With the full k-points, and relaxed only where that promised a gain, the best other state lies 1.4 meV per Eu higher."]}}